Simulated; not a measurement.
{"formula": "LaRhSb", "space_group": "I4_1md", "property": "Mössbauer parameters", "of": {"nucleus": "121Sb"}, "method": {"name": "r²SCAN+rVV10", "program": "dft", "known_error": "In our tests its isomer shifts missed 16 measured ones by 0.5 mm/s on average, and its quadrupole couplings missed 83 measured ones of various elements, three of them Sb's, by 10% in the median."}, "notes": ["The parameters are for atoms at rest. Velocities are for the γ ray of 37.13 keV. The coupling is eQVzz, for the ground level's tabulated quadrupole moment Q of −543 mb (Stone, IAEA, INDC(NDS)-0833, 2021).", "The isomer shift is against InSb, from the density at the nucleus by a straight line that is fitted to the measured shifts of 16 sites. In our tests that line put InSb itself at +0.47 mm/s, and not at zero. How well it ranks similar crystals hasn't been tested.", "Spin–orbit coupling is left out, which can move the gradients at and beside Sb. In our tests it moved some heavy elements' by next to nothing, and Bi's in Bi₂Se₃ by over half."], "caution": "The crystal's structure or ground state is in some doubt; see the notes after the results.", "structure": {"cell": {"a": 4.266, "c": 16.386}, "sites": [["La", "4a", 0, 0, 0], ["Rh", "4a", 0, 0, 0.4322], ["Sb", "4a", 0, 0, 0.5906]], "relaxed_in": "r²SCAN+rVV10", "starting_structure": "a calculated one from the Alexandria database"}, "values": {"sites": {"Sb": {"isomer_shift_mm_per_s": 1.87, "quadrupole_coupling_mm_per_s": -1.47, "Vzz_1e21_V_per_m2": 3.35, "asymmetry": 0.77, "Vzz_axis": "at right angles to c"}}}, "ground_state": {"method": "r²SCAN+rVV10", "program": "dft", "energy_above_hull_meV_per_atom": 19, "magnetic_order": "none"}, "notes_on_the_results": {"notes": ["By Löwdin's projections, Sb's valence shell holds 1.49 s and 3.63 p electrons, of which the p orbital along the axis of Vzz holds 1.17 electrons, and the two across it 1.23 each on average. These counts move charge from anions to cations, so they compare only between sites with like neighbours, and to about 0.03 electron. In our tests an imbalance of under 0.2 electron followed the gradient poorly. In a few test crystals an s electron was worth about −19 mm/s of shift, and a p electron +1.", "The remaining notes are on the crystal's structure and ground state.", "The crystal lies 19 meV per atom above another structure of this formula, one from the Materials Project in space group Pnma."]}, "run_times": {"this_property": ["r²SCAN+rVV10 single point with electric field gradients, 2 runs (6 atoms): 13 s (1,600 k-points) and 17 s (2,700 k-points) on 16 vCPUs (Intel Xeon).", "r²SCAN+rVV10 single point (6 atoms, 576 k-points): 45 s on 4 vCPUs (Intel Xeon).", "Together these used 11 vCPU-minutes."]}}